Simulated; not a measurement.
{"formula": "SrGaBrCl2", "space_group": "P2_1/m", "property": "relaxed structure and formation energy", "method": {"name": "r²SCAN+rVV10", "program": "dft"}, "notes": ["The hull is built from a list of measured and predicted phases of these elements, in the same method. Most of those were relaxed by a learned potential and then loosely by DFT, which in a few left the potential's cell as it was.", "A label such as Cl1 counts that element's sites, in the structure's order.", "Our list of phases has no other structure of this formula, so none was compared.", "The gap of a halide in r²SCAN+rVV10 is typically 25 to 35% too narrow, by our tests."], "structure": {"cell": {"a": 7.724, "b": 4.601, "c": 9.401, "beta": 103.2}, "sites": [["Sr", "2e", 0.2457, 0.25, 0.4346], ["Ga", "2e", 0.7609, 0.25, 0.0103], ["Br", "2e", 0.8346, 0.25, 0.3669], ["Cl", "2e", 0.1221, 0.25, 0.1129], ["Cl", "2e", 0.577, 0.25, 0.6611]], "relaxed_in": "r²SCAN+rVV10", "before_relaxation": {"source": "a calculated one from the Alexandria database", "space_group": "P2_1/m", "cell": {"a": 8.014, "b": 4.752, "c": 9.482, "beta": 103.74}, "sites": [["Sr", "2e", 0.2486, 0.25, 0.4392], ["Ga", "2e", 0.7769, 0.25, 0.0158], ["Br", "2e", 0.8414, 0.25, 0.3692], ["Cl", "2e", 0.1269, 0.25, 0.1151], ["Cl", "2e", 0.5824, 0.25, 0.6539]]}}, "values": {"formation_energy_eV_per_atom": -1.867, "energy_above_hull_meV_per_atom": 146, "cohesive_energy_eV_per_atom": 3.68, "band_gap_eV": 3.63, "gap_is_direct": false, "least_direct_gap_eV": 3.87, "density_g_per_cm3": 3.15, "volume_Å3_per_atom": 32.52, "magnetic_order": "none", "dimensions_of_bonding": 3, "is_polar": false, "nearest_neighbours_Å": {"Ga–Cl": 2.74, "Sr–Cl": 2.92, "Sr–Br": 3.09}, "neighbours": {"Sr": "4 Cl (2 at 2.92, 1 at 2.93 and 1 at 2.96 Å) and 3 Br (1 at 3.09 and 2 at 3.11 Å)", "Ga": "4 Cl (1 at 2.74, 2 at 2.82 and 1 at 3.27 Å) and 1 Br at 3.27 Å", "Br": "3 Sr (1 at 3.09 and 2 at 3.11 Å) and 1 Ga at 3.27 Å", "Cl1": "3 Ga (1 at 2.74 and 2 at 2.82 Å) and 1 Sr at 2.96 Å", "Cl2": "3 Sr (2 at 2.92 and 1 at 2.93 Å) and 1 Ga at 3.27 Å"}, "lowest_mixture_of_other_formulas": [{"formula": "SrCl2", "space_group": "Pnma", "share_of_atoms": 0.45, "formation_energy_eV_per_atom": -2.932, "structure_is_by_analogy": true}, {"formula": "Ga2Br3Cl", "space_group": "Cc", "share_of_atoms": 0.3, "formation_energy_eV_per_atom": -0.957, "structure_is_from": "our own calculations"}, {"formula": "SrBrCl", "space_group": "Pnma", "share_of_atoms": 0.15, "formation_energy_eV_per_atom": -2.713, "structure_is_from": "our own calculations"}, {"formula": "Ga", "share_of_atoms": 0.1}], "energy_above_that_mixture_meV_per_atom": 146}, "notes_on_the_results": {"notes": ["DFT reaches this structure both by itself and after a learned potential has taken the relaxation's first steps. No distortion of lower symmetry was looked for, except any that an order of spins or orbitals brings, so the crystal may be unstable against one.", "Through its 3 Br and 4 Cl, Sr shares edges with 6 Sr and 3 Ga, and corners with 3 Ga. Through its 1 Br and 4 Cl, Ga shares edges with 3 Sr and 2 Ga, and corners with 3 Sr and 2 Ga (Ga–Cl–Ga 110°).", "The formation energy is relative to fcc Sr (ferromagnetic in r²SCAN+rVV10, unlike the real metal; the moments lower that metal by about 8 meV per Sr atom), α-Ga, solid Br₂ and Cl₂ molecules.", "The SrCl₂ in the mixture lies 9 meV per atom below a measured form, which is in space group Fm-3m (COD 1541509).", "No moments survive from a start with parallel spins.", "The band gap is indirect, from Γ to the zone-boundary point k = (0.5, 0, 0). The least direct gap lies at a point near k = (0.43, 0, −0.05). Here k is in the reciprocal axes of the conventional cell."], "on_the_method": {"known_error": "On compounds with a large volume per atom in our tests, it missed measured formation enthalpies by 0.06 eV per atom and volumes by 1.7% on average. Its competing phases and elements may have used any of our builds. Put on one zero, their energies agreed within 0.13 meV per atom in nine of ten, but about one magnetic run in fifty ended in another state."}}, "run_times": {"relaxation_and_ground_state": ["The learned potential PET-MAD, first guess at the structure, which DFT may not use (10 atoms): 18 s on 4 vCPUs (AMD EPYC).", "r²SCAN+rVV10 single point, 2 runs (10 atoms, 32 k-points, spin-polarised): 19 s each on 4 vCPUs (Intel Xeon).", "r²SCAN+rVV10 relaxation, 3 runs (10 atoms): from 8 s (24 k-points, 5 steps) to 17 s (32 k-points, 9 steps) on 16 vCPUs (Intel Xeon), summing to 33 s.", "r²SCAN+rVV10 relaxation (10 atoms, 24 k-points, 5 steps): 23 s on 4 vCPUs (Intel Xeon).", "r²SCAN+rVV10 single point with band energies (10 atoms, 32 k-points, bands at 88 k-points): 8 s on 16 vCPUs (AMD EPYC).", "r²SCAN+rVV10 single point with band energies, 2 runs (10 atoms, 32 k-points): 17 s (bands at 22 k-points) and 17 s (bands at 20 k-points) on 4 vCPUs (Intel Xeon).", "Together these used 18 vCPU-minutes."]}}